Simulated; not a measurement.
{"material": "amorphous Al₃₈Zr₃₅Si₂₇ oxide", "family": "optical oxide films and glasses", "design": {"base": "Al", "second": "Zr", "second_percent": 35, "third": "Si", "third_percent": 27, "fourth": null, "fourth_percent": 0}, "nominal_atomic_percent": {"Al": 13.52, "O": 64.41, "Si": 9.61, "Zr": 12.46}, "method": "One cell of this glass, which learned potentials quenched from the melt and DFT then relaxed. One cell's values scatter about the glass's. Springs kept the hot anions from pairing. So fast a quench leaves more disorder than a real glass has, and the composition may really crystallise or unmix. VASP then calculated the cells in r²SCAN+rVV10 at one k-point, without spin. A cell counts as relaxed if no force is over 0.15 eV/Å. A learned potential proposes how the ions follow a strain or a field, and directions in which it slides are pinned. That can leave one cell's modulus a fifth too high. The moduli are Voigt's averages, an upper bound. Neighbours are counted within 1.32 times the cation's usual distance to its three nearest anions, and their means are over the cations. The mean bond length averages each kind of bond's median. The formation energy is from the elements' crystals and molecules, whose runs had their own cutoff and k-meshes, with no correction. The electrons' responses are plain r²SCAN's. The spectrum is of independent electrons on a finer mesh, with the empty bands raised by HSE06's shift. Tauc's line is fitted where α is 30,000 to 200,000 per cm, and no gap is given where it ends well below the cells' lowest transitions. The index is at 633 nm, from ε∞ in a finite field, with that spectrum's dispersion.", "check_against_measurements": {"summary": "Against measurements on dense films and bulk glasses of oxides and oxynitrides, this method's mean error, and its root-mean-square error in a change, were: density 1% low and 5% (45 cases); Young's modulus 18% low and 21% (29 cases); index 1% high and 3% (34 cases); dielectric constant κ 3% low and 37% (76 cases); Tauc gap 13% low and 23% (31 cases, and 1 with no value). Over amorphous materials of all sorts, they were 1% high and 2% for 50 bond lengths, and 1% high and 13% for 53 coordination numbers. No formation energy or thermal conductivity was compared.", "properties": {"density": {"bar": "met", "least_change_taken_as_resolved": "12%"}, "Young's modulus": {"bar": "missed, with an error in a change of 21% (23% among films), against a bar of 11% and 64% for predicting no change", "least_change_taken_as_resolved": "26%"}, "refractive index": {"bar": "missed, with an error in a change of 4.1% among films, against a bar of 3.5% and 19% for predicting no change", "least_change_taken_as_resolved": "7%"}, "dielectric constant κ": {"bar": "missed, with an error in a change of 37% (45% among films), against a bar of 15% and 90% for predicting no change", "least_change_taken_as_resolved": "57%"}, "Tauc gap": {"bar": "missed, with an error in a change of 23%, against a bar of 9% and 39% for predicting no change", "least_change_taken_as_resolved": "26%"}, "mean bond length": {"bar": "missed, with an error in a change of 2.7% among films, against a bar of 2% and 22% for predicting no change", "least_change_taken_as_resolved": "4%"}, "mean coordination number": {"bar": "missed, with an error in a change of 13% (15% among films), against a bar of 10% and 69% for predicting no change", "least_change_taken_as_resolved": "17%"}}}, "known_limit": "In the comparison with measurements, five of nine films with much La or Zr had a calculated κ of 1.6 to 1.8 times the measured one, though two of LaLuO₃ had a third too little. So a rise in κ that comes from adding either may not be real.", "atoms_in_the_cell": {"Al": 14, "O": 67, "Si": 10, "Zr": 13}, "density_g_per_cm3": 3.615, "youngs_modulus_gpa": 104.132, "mean_coordination": 4.811, "mean_bond_length_angstrom": 1.892, "formation_energy_ev_per_atom": -3.276, "static_dielectric_constant": 9.134, "refractive_index": 1.778, "tauc_gap_ev": 5.484, "bulk_modulus_gpa": 80.505, "shear_modulus_gpa": 40.537, "electronic_dielectric_constant": 3.09, "hse06_gap_between_levels_at_gamma_ev": 5.272, "failures": [], "structure_from_the_learned_potential": {"cubic_cell_side_angstrom": 11.036, "positions_angstrom": {"Al": [[9.687, 0.359, 0.41], [3.567, 1.59, 2.946], [10.734, 3.305, 4.481], [0.883, 0.521, 4.535], [9.646, 8.786, 9.636], [4.22, 7.403, 7.315], [7.748, 9.084, 2.446], [3.705, 3.753, 9.314], [9.222, 5.044, 8.527], [1.058, 1.988, 1.779], [5.816, 1.236, 9.255], [7.006, 10.13, 10.886], [7.162, 10.683, 6.866], [8.741, 0.369, 4.255]], "O": [[10.928, 5.109, 4.752], [4.631, 0.153, 8.675], [9.027, 7.32, 4.987], [7.657, 4.002, 0.806], [0.683, 1.741, 7.731], [7.583, 1.146, 3.196], [1.44, 6.002, 10.384], [4.626, 2.422, 10.161], [10.475, 5.397, 7.406], [5.07, 8.485, 8.391], [0.806, 7.193, 6.071], [9.268, 3.228, 8.329], [0.737, 7.527, 3.192], [4.328, 3.724, 7.649], [5.565, 9.153, 10.814], [5.002, 1.572, 1.709], [7.955, 6.192, 8.748], [6.702, 0.821, 10.721], [1.835, 9.693, 4.153], [10.134, 4.71, 10.111], [8.342, 0.572, 5.952], [3.48, 8.257, 2.877], [0.386, 2.932, 0.334], [1.9, 1.108, 3.148], [8.181, 10.255, 1.174], [2.371, 9.655, 7.84], [1.612, 9.194, 1.432], [8.305, 7.404, 2.313], [10.986, 3.08, 2.749], [10.627, 5.831, 1.276], [2.822, 6.932, 8.274], [2.078, 3.257, 8.962], [3.401, 7.742, 10.744], [6.409, 6.69, 0.185], [9.202, 2.995, 5.237], [10.182, 7.229, 10.02], [5.441, 6.159, 7.511], [5.903, 2.171, 5.256], [5.323, 6.269, 2.447], [0.959, 2.298, 5.228], [2.772, 2.287, 1.193], [7.775, 9.051, 6.759], [6.373, 7.984, 4.877], [8.996, 1.877, 0.96], [4.362, 0.252, 3.977], [0.343, 0.453, 1.128], [3.921, 5.276, 10.067], [5.957, 9.085, 2.46], [8.203, 9.624, 4.097], [3.729, 8.206, 5.793], [3.545, 1.352, 6.257], [1.597, 10.23, 10.045], [0.73, 10.649, 6.127], [10.3, 9.429, 8.192], [3.683, 0.033, 0.105], [5.641, 10.602, 5.909], [10.331, 9.658, 0.02], [8.905, 4.901, 2.891], [6.357, 3.721, 3.022], [10.365, 0.441, 3.808], [7.006, 1.045, 7.979], [5.299, 4.715, 5.333], [7.894, 9.067, 9.724], [3.904, 3.016, 3.874], [6.929, 3.988, 7.264], [10.332, 0.888, 9.756], [1.809, 4.702, 6.43]], "Si": [[1.864, 8.626, 2.916], [0.492, 5.621, 6.233], [5.508, 4.644, 6.947], [2.873, 6.481, 9.824], [4.834, 0.916, 5.423], [3.984, 1.546, 0.417], [7.896, 8.416, 5.284], [0.831, 10.111, 0.41], [10.926, 6.059, 10.742], [5.377, 3.475, 4.296]], "Zr": [[8.169, 2.503, 6.776], [4.858, 7.753, 1.23], [7.094, 5.595, 1.961], [3.724, 9.743, 9.535], [9.755, 3.837, 1.258], [1.75, 8.875, 6.09], [0.029, 2.765, 9.396], [7.036, 2.097, 1.653], [10.006, 6.54, 3.394], [0.592, 10.802, 8.226], [4.892, 9.13, 4.28], [2.207, 2.792, 6.792], [6.604, 7.422, 9.334]]}}, "structure_relaxed_by_dft": {"cubic_cell_side_angstrom": 11.024, "positions_angstrom": {"Al": [[9.67, 0.365, 0.406], [3.563, 1.588, 2.949], [10.715, 3.294, 4.471], [0.881, 0.512, 4.518], [9.63, 8.786, 9.613], [4.216, 7.413, 7.299], [7.745, 9.07, 2.45], [3.702, 3.746, 9.303], [9.201, 5.025, 8.503], [1.06, 1.996, 1.772], [5.809, 1.243, 9.25], [6.992, 10.123, 10.877], [7.161, 10.654, 6.883], [8.726, 0.353, 4.256]], "O": [[10.918, 5.087, 4.754], [4.614, 0.177, 8.658], [9.02, 7.284, 4.997], [7.647, 3.999, 0.796], [0.673, 1.748, 7.714], [7.548, 1.111, 3.206], [1.435, 5.987, 10.368], [4.627, 2.426, 10.154], [10.497, 5.347, 7.419], [5.066, 8.496, 8.373], [0.788, 7.181, 6.067], [9.241, 3.216, 8.318], [0.756, 7.497, 3.198], [4.326, 3.729, 7.64], [5.548, 9.159, 10.801], [4.993, 1.575, 1.716], [7.957, 6.194, 8.723], [6.692, 0.827, 10.718], [1.825, 9.692, 4.142], [10.108, 4.712, 10.098], [8.334, 0.553, 5.953], [3.481, 8.257, 2.869], [0.38, 2.931, 0.327], [1.898, 1.111, 3.143], [8.175, 10.237, 1.171], [2.372, 9.648, 7.821], [1.601, 9.184, 1.429], [8.303, 7.393, 2.32], [10.981, 3.079, 2.743], [10.613, 5.827, 1.277], [2.827, 6.927, 8.262], [2.078, 3.247, 8.952], [3.386, 7.741, 10.729], [6.423, 6.71, 0.183], [9.181, 2.982, 5.215], [10.171, 7.237, 10.014], [5.437, 6.169, 7.507], [5.907, 2.175, 5.264], [5.314, 6.263, 2.442], [0.95, 2.292, 5.223], [2.769, 2.301, 1.191], [7.775, 9.023, 6.774], [6.365, 7.967, 4.89], [8.984, 1.871, 0.98], [4.366, 0.254, 3.976], [0.346, 0.463, 1.119], [3.922, 5.268, 10.067], [5.955, 9.074, 2.459], [8.199, 9.597, 4.105], [3.713, 8.2, 5.778], [3.541, 1.341, 6.254], [1.596, 10.223, 10.023], [0.734, 10.652, 6.117], [10.296, 9.41, 8.164], [3.669, 0.038, 0.109], [5.649, 10.583, 5.91], [10.318, 9.654, 0.01], [8.899, 4.88, 2.892], [6.36, 3.716, 3.027], [10.347, 0.423, 3.794], [7.003, 1.038, 7.984], [5.302, 4.729, 5.326], [7.881, 9.074, 9.703], [3.902, 3.014, 3.88], [6.928, 3.99, 7.265], [10.3, 0.893, 9.738], [1.84, 4.703, 6.409]], "Si": [[1.866, 8.614, 2.912], [0.506, 5.606, 6.227], [5.507, 4.651, 6.943], [2.869, 6.474, 9.813], [4.84, 0.909, 5.426], [3.978, 1.552, 0.419], [7.896, 8.389, 5.293], [0.83, 10.107, 0.403], [10.908, 6.057, 10.728], [5.375, 3.48, 4.299]], "Zr": [[8.148, 2.487, 6.757], [4.849, 7.752, 1.225], [7.087, 5.593, 1.952], [3.713, 9.746, 9.517], [9.741, 3.831, 1.254], [1.736, 8.868, 6.083], [0.018, 2.767, 9.375], [7.028, 2.09, 1.667], [10.001, 6.519, 3.394], [0.587, 10.797, 8.208], [4.89, 9.116, 4.282], [2.208, 2.789, 6.776], [6.601, 7.419, 9.304]]}}, "run_times": ["melt and quench on the learned potential PET-MAD-S 1.6 (with VASP's single points, to correct its pressure), 6 runs (101 to 104 atoms): 5,518 to 9,767 s each on 4 vCPUs (AMD EPYC).", "r²SCAN+rVV10 relaxation in VASP, 6 runs (101 to 104 atoms): 254 to 1,478 s each on 16 vCPUs (AMD EPYC).", "r²SCAN response to a field in VASP, 4 runs (101 to 104 atoms): 679 to 2,104 s each on 16 vCPUs (AMD EPYC, Intel Xeon).", "r²SCAN+rVV10 force constants in VASP, 4 runs (101 to 104 atoms): 412 to 909 s each on 16 vCPUs (AMD EPYC).", "r²SCAN+rVV10 elastic constants in VASP, 6 runs (101 to 104 atoms): 850 to 2,425 s each on 16 vCPUs (AMD EPYC, Intel Xeon).", "HSE06 levels in VASP, 4 runs (101 to 104 atoms): 140 to 198 s each on 16 vCPUs (AMD EPYC, Intel Xeon).", "r²SCAN optical spectrum in VASP, 4 runs (101 to 104 atoms): 480 to 804 s each on 16 vCPUs (AMD EPYC, Intel Xeon)."]}